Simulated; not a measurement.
{"formula": "Co2NiCuN", "space_group": "P4/mmm", "property": "magnetic ground state among collinear orders", "method": {"name": "r²SCAN", "program": "dft", "known_error": "On metals of V to Ni other than oxides and halides in our tests, it told rightly whether a magnet has a net moment or is an antiferromagnet in 82 of 96, made strong magnets' net moments 14% too large on average, and gave moments to 13 of 22 that have no magnetic order. Its competing phases and elements may have used any of our builds. Put on one zero, their energies agreed within 0.13 meV per atom in nine of ten, but about one magnetic run in fifty ended in another state."}, "notes": ["The moments are spins alone, and a site's is that within a sphere whose radius is about 0.4 of its atom's shortest bond.", "Moments that are too large can reverse the polarisation's sign, as they do in iron.", "In our tests r²SCAN made most magnetic metals' net moments too large, a few by over half. A weak moment can be several times too large, and even a large one may not be real."], "caution": "Some of these results are doubtful; see the notes after them.", "values": {"magnetic_order": "ferromagnetic", "kind_of_order_is_decided_in_this_method": true, "net_moment_μB_per_formula_unit": 3.73, "magnetisation_T": 0.84, "site_moments_μB": {"Co": 1.6, "Ni": 0.35, "N": 0.12}, "spin_polarisation_at_fermi_level_percent": -63, "list_of_orders": [{"order": "parallel spins", "energy_meV_per_magnetic_atom": 0}, {"order": "spins opposed in none of the Co–Co pairs at 2.63 Å, none of the bridged Co–Co pairs at 3.71 Å and half of the Co–Co pairs at 3.73 Å", "energy_meV_per_magnetic_atom": 16.5}, {"order": "spins opposed in none of the Co–Co pairs at 2.63 Å, none of the bridged Co–Co pairs at 3.71 Å and all of the Co–Co pairs at 3.73 Å", "energy_meV_per_magnetic_atom": 32}, {"order": "spins opposed in half of the Co–Co pairs at 2.63 Å, all of the bridged Co–Co pairs at 3.71 Å and all of the Co–Co pairs at 3.73 Å", "energy_meV_per_magnetic_atom": 47}]}, "structure": {"cell": {"a": 3.714, "c": 3.735}, "sites": [["Co", "2e", 0, 0.5, 0.5], ["Ni", "1a", 0, 0, 0], ["Cu", "1c", 0.5, 0.5, 0], ["N", "1b", 0, 0, 0.5]], "relaxed_in": "r²SCAN", "starting_structure": "a calculated one from the Alexandria database"}, "ground_state": {"method": "r²SCAN", "program": "dft", "energy_above_hull_meV_per_atom": 68}, "notes_on_the_results": {"notes": ["By their coarse meshes of k-points, the list's energies can be several meV off.", "The polarisation is averaged over about 0.1 eV, and is negative since it favours the minority spin.", "The pairs that N bridges at over 140° are Co–N–Co at 3.71 Å (180°); and Ni–N–Ni at 3.73 Å (180°).", "This is the lowest state found from 11 collinear starts. The list's distances and energies, per Co, are from rougher runs with fewer k-points, on the structure relaxed from parallel spins. With the two compared states relaxed and with the full k-points, the best other state lies 11.7 meV per Co higher. The best other state turns over less often than the simplest orders do, as with two layers up and two down, or unevenly, as with one spin in four. Against parallel spins, the lowest of the simplest lies at +34 meV per Co with the full k-points. The list leaves out further states, from +51 up."]}}